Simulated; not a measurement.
{"formula": "TlAc3O3", "space_group": "C2/m", "property": "band gap", "method": {"name": "HSE06, without phonons or spin–orbit coupling, but for the values that name the coupling", "program": "dft", "known_error": "In our tests HSE06 closed several narrow gaps, of up to 0.3 eV, and an optical one of 0.75 eV. A zero can also be false where the real crystal has a lower symmetry."}, "notes": ["The calculation keeps the crystal's symmetry, so it could miss a gap that needs orbitals or charges to order, or atoms to pair."], "values": {"band_gap_eV": 0.0, "band_gap_with_spin_orbit_eV": 0.0}, "structure": {"cell": {"a": 15.298, "b": 4.162, "c": 12.982, "beta": 122.48}, "sites": [["Tl", "4i", 0.1011, 0, 0.1541], ["Ac", "4i", 0.1544, 0, 0.7003], ["Ac", "4i", 0.3753, 0, 0.6054], ["Ac", "4i", 0.3765, 0, 0.0636], ["O", "4i", 0.1756, 0, 0.517], ["O", "4i", 0.1925, 0, 0.9045], ["O", "4i", 0.4365, 0, 0.3112]], "relaxed_in": "r²SCAN+rVV10", "starting_structure": "a calculated one from the Alexandria database"}, "ground_state": {"method": "r²SCAN+rVV10", "program": "dft", "energy_above_hull_meV_per_atom": 17, "band_gap_eV": 0.0, "band_gap_with_spin_orbit_eV": 0.0, "magnetic_order": "none"}, "notes_on_the_results": {"notes": ["When HSE06 is made self-consistent with spin–orbit coupling, there is still no gap.", "The remaining notes are on the crystal's structure and ground state.", "Spin–orbit coupling takes the ground state's density of states at the Fermi level from 0.23 to 0.15 per eV per atom."]}, "run_times": {"this_property": ["HSE06 single point with band energies (14 atoms, 36 k-points, bands at 8 k-points): 41 s on 32 vCPUs (Intel Xeon).", "r²SCAN+SOC single point with band energies (14 atoms, 108 k-points, with a search for the band edges over many further k-points): 20 min on 16 vCPUs (Intel Xeon).", "HSE06+SOC single point with band energies (14 atoms, 36 k-points, bands at 3 k-points): 3.6 h on 8 vCPUs (Intel Xeon).", "r²SCAN single point (14 atoms, 36 k-points): 34 s on 4 vCPUs (Intel Xeon).", "r²SCAN single point (14 atoms, 288 k-points): 46 s on 16 vCPUs (Intel Xeon).", "r²SCAN single point with band energies (14 atoms, 135 k-points, bands at 203 k-points): 59 s on 16 vCPUs (Intel Xeon).", "Together these used 35 vCPU-hours."]}}